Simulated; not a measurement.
{"formula": "La4Ag3Sn", "space_group": "I4/mmm", "property": "Mössbauer parameters", "of": {"nucleus": "119Sn"}, "method": {"name": "r²SCAN", "program": "dft", "known_error": "In our tests its isomer shifts missed 27 measured ones by 0.12 mm/s on average, and its splittings were typically a quarter off, and too large for tin(II)."}, "notes": ["The parameters are for atoms at rest. Velocities are for the γ ray of 23.87 keV. The splitting has the sign of eQVzz, for the excited level's tabulated quadrupole moment Q of −132 mb (Stone, IAEA, INDC(NDS)-0833, 2021).", "The hyperfine field rests on the calculated magnetic order, leaves out its orbital and dipolar parts, and isn't given as a value. At Sb in Pd₂MnSb it was 15% too large (Phys. Rev. C 13, OSTI 7362589).", "The isomer shift is against CaSnO₃ or SnO₂, from the density at the nucleus by a straight line that is fitted to the measured shifts of 27 sites. How well it ranks similar crystals hasn't been tested.", "Spin–orbit coupling is left out, which can move the gradients at and beside Sn. In our tests it moved some heavy elements' by next to nothing, and Bi's in Bi₂Se₃ by over half.", "The gradients are those of the magnetic state, whose order, uneven filling of the orbitals or slight distortion can give a site a gradient or an asymmetry that the structure's symmetry forbids."], "caution": "The crystal's structure or ground state is in some doubt; see the notes after the results.", "structure": {"cell": {"a": 5.448, "c": 15.479}, "sites": [["La", "8g", 0, 0.5, 0.127], ["Ag", "2a", 0, 0, 0], ["Ag", "4e", 0, 0, 0.2455], ["Sn", "2b", 0, 0, 0.5]], "relaxed_in": "r²SCAN", "starting_structure": "a calculated one from the Alexandria database"}, "values": {"sites": {"Sn": {"isomer_shift_mm_per_s": 1.94, "quadrupole_splitting_mm_per_s": 0.16, "Vzz_1e21_V_per_m2": -1.95, "asymmetry": 0, "Vzz_axis": "along c", "contact_hyperfine_field_T": null}}}, "ground_state": {"method": "r²SCAN", "program": "dft", "energy_above_hull_meV_per_atom": 47, "magnetic_order": "ferromagnetic", "kind_of_order_is_decided_in_this_method": false}, "notes_on_the_results": {"notes": ["At Sn the calculation gives a contact hyperfine field of −1.8 T, counted as positive along the crystal's net spin moment.", "By Löwdin's projections, Sn's valence shell holds 1.39 s and 3.14 p electrons, of which the p orbital along the axis of Vzz holds 1.05 electrons, and the two across it 1.05 each on average. These counts move charge from anions to cations, so they compare only between sites with like neighbours, and to about 0.03 electron. In our tests an imbalance of under 0.2 electron followed the gradient poorly. In a few test crystals an s electron was worth about +3.6 mm/s of shift, and a p electron −0.4.", "The remaining notes are on the crystal's structure and ground state.", "The magnetic order is undecided, since a rougher run with opposed spins, which are slight within the atomic spheres, ended near or below parallel spins and wasn't followed up. DFT often gives a metal weak moments that the real one lacks, so this one's may not be real."]}, "run_times": {"this_property": ["r²SCAN single point with electric field gradients, 2 runs (8 atoms, spin-polarised): 37 s (864 k-points) and 57 s (1,728 k-points) on 16 vCPUs (AMD EPYC).", "r²SCAN single point (8 atoms, 392 k-points, spin-polarised): 77 s on 4 vCPUs (AMD EPYC).", "Together these used 30 vCPU-minutes."]}}